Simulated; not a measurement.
{"formula": "FeGeIrO6", "space_group": "P-31c", "property": "relaxed structure and formation energy", "method": {"name": "r²SCAN+U (U = 2.5 eV on Fe)", "program": "Our DFT code, and our DFT code for spin–orbit coupling, in r²SCAN's locally collinear form", "known_error": "On oxides and halides with a U in our tests, it missed measured formation enthalpies by 0.03 eV per atom and volumes by 1% on average. Its competing phases and elements may have used one too. Put on one zero, their energies agreed within 0.13 meV per atom in nine of ten, but about one magnetic run in fifty ended in another state."}, "notes": ["A learned potential took the relaxation's first steps, and DFT finished it. No distortion of lower symmetry was looked for, except any that an order of spins or orbitals brings, so the crystal may be unstable against one.", "The hull is built from a list of measured and predicted phases of these elements, in the same method. Most of those were relaxed by a learned potential and then loosely by DFT, which in a few left the potential's cell as it was.", "The energies of the metals with a U, and of O₂, F₂ and Cl₂, each have a shift that is fitted to measured formation enthalpies.", "Our list of phases has no other structure of this formula, so none was compared.", "The magnetic orders were compared without spin–orbit coupling, which is strong on Ir, and can change which is lowest.", "r²SCAN+U can choose the wrong magnetic order, or give one to a crystal that really has none."], "caution": "Some of these results are doubtful; see the notes after them.", "values": {"formation_energy_eV_per_atom": -1.386, "energy_above_hull_meV_per_atom": 86, "band_gap_eV": 0.0, "states_at_fermi_level_per_eV_per_atom": 0.17, "unenhanced_sommerfeld_coefficient_mJ_per_K2_per_mol_of_atoms": 0.4, "density_g_per_cm3": 7.53, "volume_Å3_per_atom": 10.21, "magnetic_order": "ferrimagnetic", "kind_of_order_is_decided_in_this_method": true, "net_moment_μB_per_formula_unit": 3.0, "formation_energy_with_spin_orbit_eV_per_atom": -1.399, "band_gap_with_spin_orbit_eV": 0.0, "states_at_fermi_level_with_spin_orbit_per_eV_per_atom": 0.12, "dimensions_of_bonding": 3, "is_polar": false, "nearest_neighbours_Å": {"Ge–O": 1.89, "Ir–O": 1.95, "Fe–O": 2.05}, "neighbours": {"Fe": "6 O at 2.05 Å [FeO₆ octahedron]", "Ge": "6 O at 1.89 Å [GeO₆ octahedron, angles 85 to 94°]", "Ir": "6 O at 1.95 Å [IrO₆ octahedron, angles 82 to 95°]", "O": "1 Ge at 1.89 Å, 1 Ir at 1.95 Å and 1 Fe at 2.05 Å"}, "shortest_distances_of_other_pairs_Å": {"Ge–Ir": 2.87, "Fe–Ge": 3.58, "Fe–Ir": 3.58}, "lowest_mixture_of_other_formulas": [{"formula": "FeIr2O6", "space_group": "P4_2/mnm", "share_of_atoms": 0.5, "formation_energy_eV_per_atom": -1.194, "structure_is_from": "our own calculations"}, {"formula": "GeO2", "space_group": "P4_2/mnm", "share_of_atoms": 0.333, "formation_energy_eV_per_atom": -1.917, "structure_is_from": "the Materials Project"}, {"formula": "Fe2O3", "space_group": "R-3c", "share_of_atoms": 0.139, "formation_energy_eV_per_atom": -1.703, "structure_is_from": "the Materials Project"}, {"formula": "O2", "share_of_atoms": 0.028}], "energy_above_that_mixture_meV_per_atom": 86}, "structure": {"cell": {"a": 4.969, "c": 8.597}, "sites": [["Fe", "2b", 0, 0, 0], ["Ge", "2c", "1/3", "2/3", 0.25], ["Ir", "2d", "2/3", "1/3", 0.25], ["O", "12i", 0.0095, 0.3496, 0.131]], "relaxed_in": "r²SCAN+U (U = 2.5 eV on Fe)", "before_relaxation": {"source": "a calculated one from the Alexandria database", "space_group": "P-31c", "cell": {"a": 5.035, "c": 8.701}, "sites": [["Fe", "2b", 0, 0, 0], ["Ge", "2c", "1/3", "2/3", 0.25], ["Ir", "2d", "2/3", "1/3", 0.25], ["O", "12i", 0.0085, 0.3489, 0.1308]]}}, "notes_on_the_results": {"notes": ["The values with spin–orbit coupling rest on a further run, with no atom moved and the spins started along c. All the others leave it out. In our tests on six compounds, our DFT code and VASP differed by 0.01 eV per atom on average in the coupling's effect on the formation energy. The states vary steeply with energy near the Fermi level, so their average can be far from the density at that level itself.", "The states at the Fermi level are averaged over about 0.1 eV. Its bands overlap so little that this average may be what gives it most of them, so they and the Sommerfeld coefficient are only rough.", "Through its 6 O, Fe shares corners with 6 Ge and 6 Ir. Through its 6 O, Ge shares edges with 3 Ir, and corners with 6 Fe. Through its 6 O, Ir shares edges with 3 Ge, and corners with 6 Fe.", "The formation energy is relative to Fe's fitted energy, diamond Ge, fcc Ir and O₂'s fitted energy.", "The Ir ions lie on a symmetry axis and, by a rough count from the net moment, may have their d level partly filled, and no run started from a Jahn–Teller distortion that alternates from ion to ion. So r²SCAN+U could have missed a gap that needs such a distortion, or an order of the orbitals or charges.", "Occupations of the d shells' natural orbitals, out of 1 for each spin, with U = 2.5 eV on Fe: Fe, majority 1.00, 0.99 × 2, 0.98 × 2 and minority 0.23 × 2, 0.12, 0.08 × 2.", "The electrons with a U may settle in several states, and this is the lowest that a search found in this cell.", "It has no gap, as the valence and conduction bands overlap, by at least 0.08 eV.", "With spin–orbit coupling it has no gap, as the valence and conduction bands, of both spins together, touch. Without it there is none, as they overlap by at least 0.08 eV.", "The crystal comes out as a metal with its U, which suits insulators: a U favours moments, and an order of charges or orbitals that would open a gap can be missed.", "That build's U acts on slightly different orbitals, and its runs started from the ground state's moments, but not from its filling of the orbitals. Of the run without the coupling, our DFT code warned, as it usually does for a metal with a U, that a state with another order of spins, orbitals or charges may be lower and have a gap.", "With spin–orbit coupling, Ir's spin density can point many ways within each atom, and r²SCAN has no unique form for that. The run with it takes the locally collinear form, which follows the spin's direction at each point. The gap and Ir's spin can depend strongly on that choice, and on the code. The projected form, which is our DFT code's default and takes only the spin along one axis, tends to give narrower gaps, and the multicollinear form wider ones. None is known to be the most accurate. We haven't tested this form's energies or densities of states against another code."]}, "run_times": {"relaxation_and_ground_state": ["The learned potential PET-OMat, first guess at the structure, which DFT may not use (18 atoms): 7 s on 4 vCPUs (AMD EPYC).", "Our DFT code, r²SCAN+U single point, 6 runs (18 atoms): from 10 s (48 k-points, spin-polarised, light settings) to 21 s (192 k-points, spin-polarised, light settings) on 4 vCPUs (AMD EPYC), summing to 85 s.", "Our DFT code, r²SCAN+U single point, 11 runs (spin-polarised): from 9 s (18 atoms, 196 k-points, light settings) to 42 s (36 atoms, 96 k-points, light settings) on 16 vCPUs (AMD EPYC), summing to 3.7 min.", "Our DFT code, r²SCAN+U search for the lowest filling of the orbitals, 2 runs (18 atoms, 18 k-points, spin-polarised, light settings): 11 to 62 s each on 4 vCPUs (AMD EPYC).", "Our DFT code, r²SCAN+U relaxation, 4 runs (spin-polarised): from 21 s (18 atoms, 320 k-points, 6 steps) to 2.3 min (36 atoms, 108 k-points, 8 steps) on 16 vCPUs (AMD EPYC), summing to 5.1 min.", "Our DFT code, r²SCAN+U single point (18 atoms, 75 k-points, spin-polarised): 2.4 min on 4 vCPUs (AMD EPYC).", "Our DFT code, r²SCAN+U single point with band energies, 5 runs (18 atoms, 600 k-points, spin-polarised): from 22 s (bands at 6 k-points) to 44 s (bands at 475 k-points) on 16 vCPUs (AMD EPYC), summing to 2.5 min.", "Our DFT code, r²SCAN+U single point with band energies (18 atoms, 144 k-points, bands at 17 k-points, with the density of states on a finer mesh, spin-polarised): 97 s on 4 vCPUs (Intel Xeon).", "Our DFT code, r²SCAN+U+SOC single point with band energies (18 atoms, 144 k-points, bands at 17 k-points, with a search for the band edges over many further k-points, with the density of states on a finer mesh): 37 min on 4 vCPUs (Intel Xeon).", "Together these used 5.9 vCPU-hours."]}}